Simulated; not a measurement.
{"material": "amorphous SiO₂/largely crystalline HfO₂ with an oxide layer of 75% Sr and 25% Mg", "family": "dipole layers between amorphous silica and largely crystalline hafnia", "design": {"dopant": "Mg", "codopant": "Sr", "share": 75}, "added_cations_1e14_per_cm2": {"Mg": 1.81, "Sr": 5.44}, "method": "Learned potentials made this structure. NEP89 quenched the two films, and PET-MAD relaxed them, and then, with every mass set to 25 u, melted the middle of the stack at 5000 K, held it at 3200 K for 4.5 ps, cooled it to 1400 K in 9 ps and then to 100 K, and relaxed it. r²SCAN at 500 eV (PAW, Γ point, dipole correction) then relaxed it for up to 12 steps, towards 0.12 eV/Å. Atoms tagged 0 stayed where the potentials put them, and those tagged 2 moved as one body. The undoped stacks' and crystalline oxides' values were calculated beforehand in the DFT code, with the same PAW files. A threshold shift is the vacuum step of a blank, which is the same stack with a layer of HfO₂, less this stack's.", "check_against_measurements": "This method missed its check: for six elements, differences between mean shifts were 0.32 V off, where 0.25 was allowed and predicting no change gives 0.44. That supports a large change's direction, and not its size. The other quantities are unchecked. Measured with Sr alone, in other stacks: the most negative of five caps of unknown dose (Kirsch et al., Applied Physics Letters, 2008), whose shifts were 0.25 to 0.6 V in size (Sivasubramani et al., VLSI Symposium 2007).", "limits": "There is no silicon channel, gate metal or fixed charge, and the layer was put at the interface by hand. The potentials have no explicit long-range electrostatics. PET-MAD's energies favour large dipoles more than r²SCAN's do, so it probably exaggerates differences between layers. The slab's free faces can set its gap. The melt's height is fixed by an assumed volume for each oxide, which the added thickness mostly repeats.", "note": "This is one small glass. Its step scatters from glass to glass by 0.6 to 1.2 V, depending on the layer, so only the mean of many is a prediction. A state's shares are as the DFT code divides it among the atoms, and another division would give other shares.", "zero_of_the_shifts": "The blank only adds HfO₂ to HfO₂, which should shift nothing, yet its vacuum step lies 0.26 ± 0.05 V from that of the stack with no layer, for an unknown cause. So the zero of these shifts is unsure by about that much, and those from the blank were mostly more negative than the measured ones.", "threshold_shift_of_all_cells_V": {"mean": -1.016, "standard_error": 0.078, "cells": 127, "mean_from_the_stack_with_no_layer": -0.744}, "r2SCAN": {"vacuum_step_hafnia_less_silica_eV": -0.694, "slab_gap_eV": 3.733, "highest_filled_state_shares": {"Si": 0.0, "O": 0.94, "Hf": 0.06, "Sr": 0.0, "Mg": 0.0}, "lowest_empty_state_shares": {"Si": 0.0, "O": 0.41, "Hf": 0.59, "Sr": 0.0, "Mg": 0.0}, "threshold_shift_V": -0.78, "largest_force_left_eV_per_angstrom": 0.086, "dopants": {"Mg": {"effective_coordination_number": 3.93, "oxygen_bond_angstrom": 1.947, "share_of_its_oxygens_on_Si": 0.83, "share_of_its_oxygens_on_Hf": 0.17}, "Sr": {"effective_coordination_number": 5.02, "oxygen_bond_angstrom": 2.499, "share_of_its_oxygens_on_Si": 0.63, "share_of_its_oxygens_on_Hf": 0.52}}, "Si_O_Si_bridges": 40, "oxygens_on_one_Si": 16, "O_O_bonds": 0}, "structure_from_the_learned_potentials": {"cell_angstrom": [10.5, 10.5, 29.0], "elements": "Si Si O O O O O Si O O Si O O O Si O O O Si O O Si Si O O O O Si O O O O Si O Si O Si O Si O O O O O Si O Si Si Si O O Si Si O O O O O O Si O O O O O Si O Si Si O Si O O O O Hf O Hf Hf Hf O O O O O O Hf Hf Hf O O O Hf Hf Hf O O O O O Hf O O O O Hf Hf O O Hf O Hf O O O Hf Hf O O O Hf Hf O O Hf O Hf Hf O Hf O Hf O O O O O O O O O O O O Sr O Sr O Mg O Sr Sr O O O O Sr O Mg Sr", "tags": "0001110101000000110010010001101100011110110111111000000001011011000101102221221221121121121221121121222211112222121212121211112221221111111122221111111111111111", "positions_angstrom": [[7.484, 8.54, 6.335], [7.099, 0.85, 6.324], [1.597, 6.34, 5.993], [5.272, 10.221, 11.837], [7.569, 4.774, 12.445], [7.341, 1.258, 12.237], [4.735, 9.194, 9.002], [3.135, 7.395, 16.257], [6.748, 2.186, 5.458], [10.09, 0.008, 12.351], [2.865, 2.581, 6.46], [6.34, 3.605, 7.568], [8.898, 7.745, 6.382], [1.711, 3.65, 6.024], [1.023, 4.974, 6.635], [5.766, 0.5, 7.224], [1.429, 6.302, 10.436], [8.046, 2.627, 16.85], [5.43, 6.338, 6.099], [4.28, 2.982, 5.82], [6.447, 5.037, 9.987], [6.027, 9.98, 8.474], [9.657, 0.68, 8.154], [9.734, 2.734, 11.551], [5.428, 6.012, 7.714], [2.886, 7.628, 7.95], [1.308, 4.886, 8.237], [3.957, 3.72, 12.079], [10.421, 8.305, 11.078], [9.919, 5.189, 6.443], [6.619, 0.358, 9.699], [9.924, 7.34, 15.321], [6.574, 5.019, 8.351], [10.076, 2.051, 8.948], [5.82, 3.424, 6.027], [1.472, 2.772, 10.345], [6.802, 0.094, 11.288], [4.976, 4.95, 12.307], [1.452, 7.743, 11.158], [6.456, 7.503, 5.669], [3.509, 1.141, 10.334], [9.955, 4.626, 9.855], [7.07, 8.876, 7.884], [1.994, 7.597, 12.63], [6.391, 5.493, 11.6], [6.369, 7.032, 12.054], [9.218, 2.987, 15.779], [4.008, 0.833, 11.886], [9.544, 9.681, 11.043], [3.097, 2.569, 8.06], [2.08, 8.963, 5.864], [1.762, 10.338, 6.694], [2.645, 7.499, 6.345], [8.332, 1.097, 7.344], [2.472, 10.2, 8.138], [7.482, 9.965, 5.524], [10.321, 6.966, 8.394], [2.547, 8.678, 10.348], [4.007, 6.961, 5.656], [0.475, 5.751, 9.292], [2.844, 0.267, 12.817], [2.395, 1.121, 5.94], [9.57, 10.174, 9.464], [3.747, 3.733, 10.443], [0.201, 0.15, 7.024], [9.241, 6.435, 7.272], [7.943, 5.784, 7.964], [10.366, 3.066, 10.146], [3.154, 8.936, 8.872], [7.946, 9.416, 11.402], [2.951, 2.544, 9.682], [5.884, 4.93, 5.371], [5.686, 4.216, 21.612], [5.688, 7.717, 21.606], [8.213, 0.723, 21.806], [9.472, 7.93, 19.978], [8.21, 7.721, 21.803], [4.429, 0.716, 23.189], [3.872, 1.142, 19.346], [9.679, 4.219, 23.201], [2.959, 7.713, 21.796], [1.915, 6.279, 16.09], [2.215, 2.543, 19.971], [0.438, 0.729, 21.608], [7.304, 4.734, 18.583], [8.867, 6.058, 20.171], [4.43, 4.214, 23.195], [6.317, 2.899, 17.969], [1.362, 9.547, 18.154], [5.719, 2.468, 23.569], [4.456, 9.797, 19.557], [0.435, 4.216, 21.618], [9.679, 7.72, 23.19], [6.062, 6.138, 17.614], [8.913, 4.13, 19.581], [3.28, 2.462, 23.624], [2.07, 9.073, 19.995], [9.388, 4.635, 15.574], [0.471, 9.471, 23.552], [2.253, 6.075, 20.059], [1.847, 9.467, 22.085], [0.437, 7.715, 21.608], [2.963, 0.719, 21.799], [3.28, 9.464, 23.61], [4.527, 6.568, 16.192], [8.612, 0.585, 19.358], [3.295, 4.408, 19.552], [8.011, 10.318, 17.629], [8.529, 5.974, 23.623], [9.682, 0.72, 23.193], [5.69, 0.726, 21.61], [1.843, 2.466, 22.098], [10.063, 7.496, 18.05], [5.719, 9.467, 23.557], [5.537, 4.232, 16.765], [7.095, 5.969, 22.095], [1.011, 2.65, 18.122], [8.211, 4.22, 21.815], [2.529, 3.931, 17.751], [3.281, 5.969, 23.621], [3.886, 7.821, 19.646], [7.098, 9.471, 22.093], [10.359, 4.532, 18.216], [4.788, 2.971, 19.476], [8.918, 8.845, 16.459], [7.488, 2.374, 19.815], [4.428, 7.714, 23.185], [1.843, 5.964, 22.097], [8.532, 9.47, 23.621], [10.499, 5.993, 16.675], [0.47, 5.971, 23.569], [7.095, 2.47, 22.1], [5.603, 7.856, 18.519], [10.226, 9.845, 19.261], [2.225, 0.847, 18.04], [0.211, 2.456, 16.271], [4.641, 5.8, 19.151], [7.437, 7.297, 16.59], [7.922, 9.301, 20.1], [9.944, 2.209, 19.296], [8.531, 2.469, 23.629], [5.719, 5.968, 23.561], [0.471, 2.466, 23.572], [2.96, 4.215, 21.812], [7.974, 6.614, 14.083], [2.752, 3.814, 13.136], [1.05, 9.108, 14.164], [8.962, 2.288, 14.302], [8.156, 2.993, 12.568], [4.66, 2.25, 12.389], [1.025, 2.083, 12.962], [4.301, 8.103, 12.809], [3.218, 8.556, 15.163], [5.125, 1.266, 17.699], [8.176, 9.478, 14.779], [0.298, 9.674, 16.453], [3.513, 4.341, 15.522], [2.875, 8.082, 17.748], [8.529, 0.436, 13.6], [5.687, 9.592, 17.026]]}, "structure_after_r2SCAN": {"cell_angstrom": [10.5, 10.5, 29.0], "elements": "Si Si O O O O O Si O O Si O O O Si O O O Si O O Si Si O O O O Si O O O O Si O Si O Si O Si O O O O O Si O Si Si Si O O Si Si O O O O O O Si O O O O O Si O Si Si O Si O O O O Hf O Hf Hf Hf O O O O O O Hf Hf Hf O O O Hf Hf Hf O O O O O Hf O O O O Hf Hf O O Hf O Hf O O O Hf Hf O O O Hf Hf O O Hf O Hf Hf O Hf O Hf O O O O O O O O O O O O Sr O Sr O Mg O Sr Sr O O O O Sr O Mg Sr", "tags": "0001110101000000110010010001101100011110110111111000000001011011000101102221221221121121121221121121222211112222121212121211112221221111111122221111111111111111", "positions_angstrom": [[7.484, 8.54, 6.335], [7.099, 0.85, 6.324], [1.597, 6.34, 5.993], [5.359, 10.329, 11.848], [7.623, 4.836, 12.409], [7.45, 1.332, 12.172], [4.735, 9.194, 9.002], [3.601, 7.497, 15.791], [6.748, 2.186, 5.458], [10.26, 0.069, 12.223], [2.865, 2.581, 6.46], [6.34, 3.605, 7.568], [8.898, 7.745, 6.382], [1.711, 3.65, 6.024], [1.023, 4.974, 6.635], [5.766, 0.5, 7.224], [1.429, 6.266, 10.422], [8.659, 2.905, 16.735], [5.43, 6.338, 6.099], [4.28, 2.982, 5.82], [6.493, 4.955, 9.96], [6.027, 9.98, 8.474], [9.657, 0.68, 8.154], [9.819, 2.774, 11.552], [5.428, 6.012, 7.714], [2.886, 7.628, 7.95], [1.308, 4.886, 8.237], [4.054, 3.866, 11.929], [10.449, 8.268, 11.116], [9.919, 5.189, 6.443], [6.667, 0.347, 9.68], [10.365, 7.561, 14.874], [6.574, 5.019, 8.351], [10.076, 2.051, 8.948], [5.82, 3.424, 6.027], [1.528, 2.805, 10.307], [6.893, 0.149, 11.272], [5.025, 5.142, 12.199], [1.487, 7.693, 11.152], [6.456, 7.503, 5.669], [3.642, 1.233, 10.303], [9.945, 4.614, 9.828], [7.07, 8.876, 7.884], [2.132, 7.537, 12.57], [6.501, 5.542, 11.508], [6.587, 7.113, 11.76], [9.655, 3.174, 15.489], [4.15, 1.002, 11.86], [9.639, 9.693, 11.008], [3.097, 2.569, 8.06], [2.08, 8.963, 5.864], [1.762, 10.338, 6.694], [2.645, 7.499, 6.345], [8.332, 1.097, 7.344], [2.472, 10.2, 8.138], [7.482, 9.965, 5.524], [10.321, 6.966, 8.394], [2.542, 8.676, 10.336], [4.007, 6.961, 5.656], [0.461, 5.74, 9.283], [2.956, 0.56, 12.8], [2.395, 1.121, 5.94], [9.622, 10.132, 9.423], [3.809, 3.845, 10.313], [0.201, 0.15, 7.024], [9.241, 6.435, 7.272], [7.943, 5.784, 7.964], [10.418, 3.066, 10.134], [3.154, 8.936, 8.872], [8.043, 9.474, 11.415], [3.004, 2.599, 9.661], [5.884, 4.93, 5.371], [6.206, 4.341, 21.102], [6.208, 7.842, 21.095], [8.734, 0.848, 21.296], [9.971, 8.043, 19.504], [8.731, 7.846, 21.293], [4.95, 0.841, 22.679], [4.311, 1.267, 18.817], [10.199, 4.344, 22.691], [3.48, 7.838, 21.286], [2.374, 6.404, 15.601], [2.69, 2.676, 19.463], [0.959, 0.854, 21.098], [7.666, 4.906, 18.254], [9.421, 6.162, 19.656], [4.951, 4.339, 22.685], [6.747, 3.04, 17.592], [1.809, 9.659, 17.674], [6.239, 2.593, 23.059], [4.965, 9.956, 19.034], [0.955, 4.342, 21.108], [10.2, 7.844, 22.68], [6.53, 6.251, 17.144], [9.373, 4.24, 19.032], [3.8, 2.587, 23.114], [2.585, 9.244, 19.488], [9.837, 4.776, 15.108], [0.991, 9.596, 23.042], [2.71, 6.192, 19.553], [2.368, 9.592, 21.575], [0.957, 7.84, 21.098], [3.484, 0.844, 21.289], [3.801, 9.589, 23.1], [4.982, 6.656, 15.688], [9.104, 0.722, 18.921], [3.784, 4.558, 19.086], [8.441, 10.501, 17.2], [9.05, 6.099, 23.113], [10.203, 0.845, 22.683], [6.21, 0.852, 21.1], [2.364, 2.592, 21.588], [10.586, 7.65, 17.564], [6.239, 9.592, 23.047], [6.073, 4.34, 16.294], [7.616, 6.094, 21.584], [1.494, 2.795, 17.652], [8.731, 4.345, 21.305], [3.026, 4.062, 17.286], [3.801, 6.094, 23.111], [4.388, 7.986, 19.121], [7.618, 9.596, 21.583], [10.845, 4.662, 17.684], [5.258, 3.074, 19.046], [9.317, 8.959, 16.118], [7.969, 2.491, 19.368], [4.948, 7.839, 22.674], [2.363, 6.089, 21.587], [9.052, 9.595, 23.111], [10.96, 6.157, 16.165], [0.99, 6.096, 23.059], [7.615, 2.595, 21.59], [6.022, 8.026, 17.91], [10.704, 9.957, 18.803], [2.657, 0.966, 17.516], [0.697, 2.615, 15.76], [5.12, 5.961, 18.695], [8.018, 7.288, 16.227], [8.405, 9.408, 19.596], [10.457, 2.341, 18.84], [9.052, 2.594, 23.118], [6.239, 6.093, 23.051], [0.991, 2.591, 23.062], [3.48, 4.34, 21.302], [8.387, 6.893, 13.645], [2.842, 3.939, 12.954], [1.472, 9.361, 13.882], [9.15, 2.349, 14.166], [8.236, 3.073, 12.53], [4.839, 2.438, 12.272], [1.117, 2.287, 13.047], [4.487, 8.01, 12.486], [3.698, 8.706, 14.743], [5.534, 1.455, 17.163], [8.268, 9.512, 14.543], [0.642, 9.906, 16.039], [4.006, 4.418, 15.127], [3.313, 8.183, 17.267], [8.733, 0.519, 13.465], [6.129, 9.799, 16.43]]}, "run_times": ["melt and quench of 2 cells with the learned potential PET-MAD, 64 runs (160 atoms): 2,063 to 6,401 s each on 4 vCPUs (AMD EPYC, Intel Xeon).", "r²SCAN relaxation, 127 runs (160 atoms): 87 to 799 s each on 16 vCPUs (AMD EPYC, Intel Xeon).", "HSE06 single point, 4 runs (160 atoms): 402 to 529 s each on 16 vCPUs (AMD EPYC)."]}